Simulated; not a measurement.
{"formula": "Nb2NiSeS4", "space_group": "Cmcm", "property": "band gap", "method": {"name": "HSE06, without phonons or spin–orbit coupling", "program": "dft", "known_error": "In our tests HSE06 closed several narrow gaps, of up to 0.3 eV, and an optical one of 0.75 eV. A zero can also be false where the real crystal has a lower symmetry."}, "notes": ["The calculation keeps the crystal's symmetry, so it could miss a gap that needs orbitals or charges to order, or atoms to pair."], "values": {"band_gap_eV": 0.0}, "structure": {"cell": {"a": 3.419, "b": 12.283, "c": 15.307}, "sites": [["Ni", "4c", 0, 0.2081, 0.25], ["Nb", "8f", 0, 0.2723, 0.6066], ["Se", "4c", 0, 0.8395, 0.25], ["S", "8f", 0, 0.0935, 0.1404], ["S", "8f", 0, 0.3557, 0.0456]], "relaxed_in": "r²SCAN+rVV10", "starting_structure": "a calculated one, made by putting other elements into a structure from the Materials Project or the Crystallography Open Database and relaxing it with the learned potential PET-OMat"}, "ground_state": {"method": "r²SCAN+rVV10", "program": "dft", "energy_above_hull_meV_per_atom": 65, "band_gap_eV": 0.0, "magnetic_order": "none"}, "notes_on_the_results": {"notes": ["The bands touch, cross or nearly do, so any gap is under 0.05 eV.", "The band edges aren't followed once the gap has closed, so how far the bands overlap or have crossed is unknown."]}, "run_times": {"this_property": ["HSE06 single point with band energies (16 atoms, 54 k-points, bands at 12 k-points): 41 s on 16 vCPUs (AMD EPYC).", "HSE06 single point (16 atoms, 54 k-points): 30 s on 16 vCPUs (AMD EPYC).", "Together these used 19 vCPU-minutes."]}}